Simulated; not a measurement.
{"formula": "Ni9AlGe2", "space_group": "P4/mmm", "property": "electric field gradients and quadrupole couplings", "method": {"name": "r²SCAN", "program": "our DFT code", "known_error": "In our tests on 74 crystals, none a known magnet or with a U, 83 quadrupole couplings lay typically 10% from the measured ones, but small ones can be far off, and in four salts with nearly degenerate d orbitals Fe's Mössbauer splittings were mostly 1.6 to 3 times too large."}, "notes": ["The gradients are for atoms at rest. Vzz is the tensor's principal value of largest size. A coupling is the size of eQVzz/h, for the isotope's tabulated quadrupole moment Q (Stone, IAEA, INDC(NDS)-0833, 2021). A site's number counts its element's sites in the structure's order.", "The gradient at Ni1, Ni2, Ni3 and Ni4 is less sure than the known error says. In our repeats of gradients over 0.3 × 10²¹ V/m² that passed our other checks, our DFT code's and VASP's sizes differed by over a quarter at 17 of 48 sites of Ni and 12 of 44 of Ir, against 4% of all others.", "The gradients are those of the magnetic state, whose order, uneven filling of the orbitals or slight distortion can give a site a gradient or an asymmetry that the structure's symmetry forbids. Where it makes a site's atoms differ, the largest is given. An NQR line leaves out the hyperfine field of that order, which would split it."], "caution": "Some of these results are doubtful; see the notes after them.", "values": {"sites": {"Ni1": {"Vzz_1e21_V_per_m2": -1.38, "asymmetry": 0.0, "isotope": "61Ni", "quadrupole_coupling_size_MHz": 5.42, "highest_NQR_line_MHz": 2.71}, "Ni2": {"Vzz_1e21_V_per_m2": -4.64, "asymmetry": 0.05, "isotope": "61Ni", "quadrupole_coupling_size_MHz": 18.2, "highest_NQR_line_MHz": 9.1}, "Ni3": {"Vzz_1e21_V_per_m2": -4.61, "asymmetry": 0.0, "isotope": "61Ni", "quadrupole_coupling_size_MHz": 18.1, "highest_NQR_line_MHz": 9.03}, "Ni4": {"Vzz_1e21_V_per_m2": -2.98, "asymmetry": 0.0, "isotope": "61Ni", "quadrupole_coupling_size_MHz": 11.7, "highest_NQR_line_MHz": 5.84}, "Al": {"Vzz_1e21_V_per_m2": -0.07, "asymmetry": 0.0, "Vzz_axis": "along c", "isotope": "27Al", "quadrupole_coupling_size_MHz": 0.237, "highest_NQR_line_MHz": 0.071}, "Ge": {"Vzz_1e21_V_per_m2": 0.36, "asymmetry": 0.0, "isotope": "73Ge", "quadrupole_coupling_size_MHz": 1.73, "highest_NQR_line_MHz": 0.288}}}, "structure": {"cell": {"a": 3.529, "c": 10.603}, "sites": [["Ni", "1a", 0, 0, 0], ["Ni", "2e", 0, 0.5, 0.5], ["Ni", "2g", 0, 0, 0.3341], ["Ni", "4i", 0, 0.5, 0.1664], ["Al", "1c", 0.5, 0.5, 0], ["Ge", "2h", 0.5, 0.5, 0.3319]], "relaxed_in": "r²SCAN", "starting_structure": "a calculated one from the Alexandria database"}, "ground_state": {"method": "r²SCAN", "program": "our DFT code", "energy_above_hull_meV_per_atom": 0, "magnetic_order": "ferromagnetic", "kind_of_order_is_decided_in_this_method": false}, "notes_on_the_results": {"notes": ["By Löwdin's projections, Al's p orbital along the axis of Vzz holds 0.85 electrons, and the two across it 0.84 each on average. These counts move charge from anions to cations, so they compare only between sites with like neighbours, and to about 0.03 electron. In our tests an imbalance of under 0.2 electron followed the gradient poorly.", "At Ni1, Ni2, Ni3, Ni4 and Ge, a coarser mesh of k-points may change the gradient by up to a quarter, or by 0.04 × 10²¹ V/m² where it is small.", "The remaining notes are on the crystal's structure and ground state.", "The magnetic order is undecided, since the lowest states are too close to rank with confidence. DFT often gives a metal weak moments that the real one lacks, so this one's may not be real."]}, "run_times": {"this_property": ["Our DFT code, r²SCAN single point with electric field gradients, 2 runs (12 atoms, spin-polarised): 38 s (726 k-points) and 57 s (1,352 k-points) on 16 vCPUs (AMD EPYC).", "Our DFT code, r²SCAN single point (12 atoms, 784 k-points, spin-polarised): 49 s on 16 vCPUs (AMD EPYC).", "Together these used 38 vCPU-minutes."]}}